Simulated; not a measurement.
{"formula": "ZnInSn2", "space_group": "P4/mmm", "property": "Bader charges", "method": {"name": "r²SCAN, with Bader's analysis of the density", "program": "our DFT code", "known_error": "In our tests on over 100 crystals, our DFT code's and VASP's mean charges of an element differed by 0.01 e in the median, and by about 0.3 e at most, in perchlorates, where our DFT code's match a calculation with all the electrons."}, "notes": ["A Bader charge is not an oxidation state: in a salt it's usually smaller, and in an alloy it also counts how the atoms share the space.", "Our own script averages the atoms' charges, and gives any maximum of the density on a bond between two like atoms of a non-metal or metalloid to those atoms.", "Electrons between the atoms, as in an electride, count as an atom's unless the density has a maximum there.", "The values leave out spin–orbit coupling.", "The remaining notes are on the crystal's structure and ground state.", "r²SCAN puts grey tin, the reference for Sn, about 0.1 eV per atom too far below white tin, the metal (against the real difference in Mehl et al., arXiv:2010.07168). So a metal's formation energy can be about 0.1 eV too high for each Sn atom, as our fit to measured intermetallics also finds, with a wide scatter. That changes its energy above the hull only where elemental Sn is a competing phase."], "values": {"mean_charges_e": {"Zn": 0.01, "In": 0.14, "Sn": -0.07}, "mean_basin_volumes_Å3": {"Zn": 17.2, "In": 25.8, "Sn": 26.7}}, "structure": {"cell": {"a": 3.391, "c": 8.382}, "sites": [["Zn", "1a", 0, 0, 0], ["In", "1b", 0, 0, 0.5], ["Sn", "2h", 0.5, 0.5, 0.2132]], "relaxed_in": "r²SCAN", "starting_structure": "a calculated one from the Alexandria database"}, "ground_state": {"method": "r²SCAN", "program": "our DFT code", "energy_above_hull_meV_per_atom": 185, "magnetic_order": "none"}, "run_times": {"this_property": ["Our DFT code, r²SCAN single point with Bader charges (4 atoms, 2,250 k-points): 22 s on 4 vCPUs (Intel Xeon)."]}}